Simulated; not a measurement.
{"formula": "C16H13NO3", "space_group": "P2_1", "property": "orbital make-up of the electronic states", "method": {"name": "r²SCAN+rVV10, with Löwdin's projections of the states", "program": "our DFT code", "known_error": "In our tests on 61 crystals, our DFT code and VASP agreed within 0.05 eV on a centre and 1 point on a share nine times in ten, but another choice of orbitals often changes a share by 10 to 60% of itself, and typically moves a centre by 0.1 eV, or by 0.3 for an early metal's d and 0.7 for a metal's p."}, "notes": ["Our DFT code projects the states on free atoms' orbitals, made orthogonal by Löwdin's method, and our own script averages over energy, so counts and shares are approximate.", "A shell's centre is the mean energy of the middle 80% of its filled states, over all its element's atoms, and its marks are the means around their 10% and 90% points. Its count includes its share of the bonds, so a formally empty shell has one too.", "Energies are from the valence-band top, and states are counted down to −12 eV. A shell may have gaps between its marks, so its centre is a mean and needn't be a level. Weight in a distant band can pull a mark far out, and the centre too.", "The shares of the highest filled and the lowest empty state are means over any states that are degenerate with them. Those within 0.3 eV can differ, since a flatter band nearby can outweigh that state.", "The rest of the states lies in shells that aren't named, such as most elements' outer s, or in no orbital, as between the atoms.", "The remaining notes are on the crystal's structure and ground state.", "In a crystal of molecules, the gap in r²SCAN+rVV10 was typically 35 to 45% narrower than by G₀W₀ in our tests."], "caution": "Some of these results are doubtful; see the notes after them.", "structure": {"cell": {"a": 3.842, "b": 14.092, "c": 10.982, "beta": 94.14}, "sites": [["C", "2a", 0.0744, 0, 0.159], ["C", "2a", 0.0482, 0.6981, 0.7691], ["C", "2a", 0.0984, 0.1586, 0.7567], ["C", "2a", 0.1053, 0.7903, 0.7327], ["C", "2a", 0.1415, 0.2545, 0.731], ["C", "2a", 0.1222, 0.5684, 0.9252], ["C", "2a", 0.1886, 0.9877, 0.6735], ["C", "2a", 0.2037, 0.0938, 0.6721], ["C", "2a", 0.1748, 0.6658, 0.8846], ["C", "2a", 0.2852, 0.2849, 0.6243], ["C", "2a", 0.2897, 0.8538, 0.812], ["C", "2a", 0.3484, 0.1236, 0.5665], ["C", "2a", 0.3925, 0.2191, 0.5404], ["C", "2a", 0.3629, 0.7297, 0.9626], ["C", "2a", 0.4201, 0.8217, 0.9279], ["C", "2a", 0.4517, 0.0394, 0.4991], ["H", "2a", 0.0147, 0.6353, 0.1607], ["H", "2a", 0.0944, 0.1505, 0.2938], ["H", "2a", 0.0102, 0.8129, 0.6421], ["H", "2a", 0.0763, 0.4603, 0.3436], ["H", "2a", 0.1324, 0.9364, 0.108], ["H", "2a", 0.0601, 0.3068, 0.7954], ["H", "2a", 0.0833, 0.482, 0.7651], ["H", "2a", 0.3147, 0.0307, 0.2006], ["H", "2a", 0.3162, 0.3602, 0.6077], ["H", "2a", 0.492, 0.9873, 0.8403], ["H", "2a", 0.4659, 0.7046, 0.0512], ["H", "2a", 0.4295, 0.3705, 0.0129], ["H", "2a", 0.5117, 0.2409, 0.4583], ["O", "2a", 0.2418, 0.5413, 0.0268], ["O", "2a", 0.3634, 0.9607, 0.5617], ["O", "2a", 0.3998, 0.5339, 0.5941], ["N", "2a", 0.3514, 0.9459, 0.779]], "relaxed_in": "r²SCAN+rVV10", "starting_structure": "a measured one from the Crystallography Open Database"}, "values": {"filled_shells": {"C 2p": {"electrons_per_atom": 2.7, "centre_eV": -5.22, "lower_mark_eV": -9.8, "upper_mark_eV": -1.4}, "H 1s": {"electrons_per_atom": 0.7, "centre_eV": -5.92, "lower_mark_eV": -9.8, "upper_mark_eV": -3.4}, "O 2p": {"electrons_per_atom": 4.5, "centre_eV": -4.1, "lower_mark_eV": -8.1, "upper_mark_eV": -1.1}, "N 2p": {"electrons_per_atom": 3.7, "centre_eV": -5.52, "lower_mark_eV": -10.1, "upper_mark_eV": -0.4}}, "shares_within_0.3_eV_of_the_valence_band_top_percent": {"C 2p": 58, "N 2p": 29, "O 2p": 11, "H 1s": 1, "the rest": 2}, "shares_within_0.3_eV_of_the_conduction_band_bottom_percent": {"C 2p": 75, "O 2p": 17, "H 1s": 2, "N 2p": 1, "the rest": 4}, "shares_of_the_highest_filled_state_percent": {"C 2p": 62, "N 2p": 24, "O 2p": 11, "H 1s": 1, "the rest": 1}, "shares_of_the_lowest_empty_state_percent": {"C 2p": 76, "O 2p": 17, "H 1s": 2, "N 2p": 1, "the rest": 4}}, "ground_state": {"method": "r²SCAN+rVV10", "program": "our DFT code", "energy_above_hull_meV_per_atom": 186, "magnetic_order": "none"}, "notes_on_the_results": {"notes": ["What a shell has below the lowest energy that is counted, as in the 2s bands of N, O and F, is left out, so its count can be short. That limit may run through a band here, so the marks and centres of N 2p may depend on it.", "The remaining notes are on the crystal's structure and ground state.", "Its volume ends 7% smaller than in the measured structure from which it began. The calculation leaves out thermal and zero-point expansion."]}, "run_times": {"this_property": ["Our DFT code, r²SCAN+rVV10 single point with density of states (66 atoms, 63 k-points, 300-point k-mesh for the density of states): 4.1 min on 16 vCPUs (Intel Xeon)."]}}